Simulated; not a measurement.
{"formula": "MgFeIr4Ga2", "space_group": "P4/mmm", "property": "orbital make-up of the electronic states", "method": {"name": "r²SCAN, with Löwdin's projections of the states", "program": "our DFT code", "known_error": "In our tests on 61 crystals, our DFT code and VASP agreed within 0.05 eV on a centre and 1 point on a share nine times in ten, but another choice of orbitals often changes a share by 10 to 60% of itself, and typically moves a centre by 0.1 eV, or by 0.3 for an early metal's d and 0.7 for a metal's p."}, "notes": ["Our DFT code projects the states on free atoms' orbitals, made orthogonal by Löwdin's method, and our own script averages over energy, so counts and shares are approximate.", "A shell's centre is the mean energy of the middle 80% of its filled states, over all its element's atoms, and its marks are the means around their 10% and 90% points. Its count includes its share of the bonds, so a formally empty shell has one too.", "Energies are from the Fermi level, and states are counted down to −12 eV, or −17 for Ga 4s and Ga 4p. A shell may have gaps between its marks, so its centre is a mean and needn't be a level. Weight in a distant band can pull a mark far out, and the centre too.", "Densities of states are of both spins, and are converged to about 5%, except beside narrow peaks and in dips. Those at the Fermi level are averaged over about 0.1 eV, so beside a steep edge they take in its tail.", "The rest of the states lies in shells that aren't named, such as most elements' outer s, or in no orbital, as between the atoms. Most metals' empty p shells aren't projected on, so their neighbours' counts and shares take in part of that weight.", "These states are calculated without spin–orbit coupling, which would split Ir 5d.", "The remaining notes are on the crystal's structure and ground state.", "r²SCAN can give a metal moments that are too large, or that the real one lacks, and can choose the wrong order."], "structure": {"cell": {"a": 4.276, "c": 6.046}, "sites": [["Mg", "1a", 0, 0, 0], ["Fe", "1d", 0.5, 0.5, 0.5], ["Ir", "4i", 0, 0.5, 0.257], ["Ga", "1b", 0, 0, 0.5], ["Ga", "1c", 0.5, 0.5, 0]], "relaxed_in": "r²SCAN", "starting_structure": "a calculated one from the Open Quantum Materials Database"}, "values": {"filled_shells": {"Fe 3d": {"electrons_per_atom": 6.4, "centre_eV": -4.04, "lower_mark_eV": -5.9, "upper_mark_eV": -1.5}, "Ir 5d": {"electrons_per_atom": 8.2, "centre_eV": -3.07, "lower_mark_eV": -5.6, "upper_mark_eV": -1.1}, "Ga 4s": {"electrons_per_atom": 1.2, "centre_eV": -8.02, "lower_mark_eV": -10.0, "upper_mark_eV": -3.1}, "Ga 4p": {"electrons_per_atom": 2.5, "centre_eV": -4.61, "lower_mark_eV": -7.4, "upper_mark_eV": -1.5}}, "states_at_the_fermi_level_per_eV_per_atom": 0.16, "mean_states_per_eV_per_atom_in_ranges_from_the_fermi_level": {"−1.5 to 0 eV": 0.58, "−0.3 to 0 eV": 0.2, "0 to 0.3 eV": 0.14, "0 to 1.5 eV": 0.56}, "shares_at_the_fermi_level_percent": {"Ir 5d": 64, "Ga 4p": 11, "Fe 3d": 11, "Ga 4s": 2, "the rest": 12}, "states_at_the_fermi_level_per_eV_per_atom_of_its_element": {"Fe 3d": 0.14, "Ir 5d": 0.21, "Ga 4s": 0.013, "Ga 4p": 0.073}}, "ground_state": {"method": "r²SCAN", "program": "our DFT code", "energy_above_hull_meV_per_atom": 0, "magnetic_order": "ferromagnetic"}, "notes_on_the_results": {"notes": ["Within 1.5 eV of the Fermi level the density of states, per eV and atom and averaged over about 0.1 eV, is highest (1.20) at +1.40 eV. Within 1.5 eV of the Fermi level it is lowest (0.097) at +0.45 eV."]}, "run_times": {"this_property": ["Our DFT code, r²SCAN single point with density of states (8 atoms, 384 k-points, 2,475-point k-mesh for the density of states, spin-polarised): 34 s on 16 vCPUs (AMD EPYC)."]}}